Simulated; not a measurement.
{"material": "amorphous SiO₂/largely crystalline HfO₂ with an oxide layer of 50% Lu and 50% Ti", "family": "dipole layers between amorphous silica and largely crystalline hafnia", "design": {"dopant": "Lu", "codopant": "Ti", "share": 50}, "added_cations_1e14_per_cm2": {"Lu": 3.63, "Ti": 3.63}, "method": "Learned potentials made this structure. NEP89 quenched the two films, and PET-MAD relaxed them, and then, with every mass set to 25 u, melted the middle of the stack at 5000 K, held it at 3200 K for 4.5 ps, cooled it to 1400 K in 9 ps and then to 100 K, and relaxed it. r²SCAN at 500 eV (PAW, Γ point, dipole correction) then relaxed it for up to 12 steps, towards 0.12 eV/Å. Atoms tagged 0 stayed where the potentials put them, and those tagged 2 moved as one body. The undoped stacks' and crystalline oxides' values were calculated beforehand in the DFT code, with the same PAW files. A threshold shift is the vacuum step of a blank, which is the same stack with a layer of HfO₂, less this stack's.", "check_against_measurements": "This method missed its check: for six elements, differences between mean shifts were 0.32 V off, where 0.25 was allowed and predicting no change gives 0.44. That supports a large change's direction, and not its size. The other quantities are unchecked. No measured shift was compared for Lu. Measured with Ti alone, in other stacks: about +0.25 V for 1 nm of its oxide (Maeng et al., Applied Physics Letters 96, 082905, 2010).", "limits": "There is no silicon channel, gate metal or fixed charge, and the layer was put at the interface by hand. The potentials have no explicit long-range electrostatics. PET-MAD's energies favour large dipoles more than r²SCAN's do, so it probably exaggerates differences between layers. The slab's free faces can set its gap. The melt's height is fixed by an assumed volume for each oxide, which the added thickness mostly repeats.", "note": "This is one small glass. Its step scatters from glass to glass by 0.6 to 1.2 V, depending on the layer, so only the mean of many is a prediction. A state's shares are as the DFT code divides it among the atoms, and another division would give other shares.", "zero_of_the_shifts": "The blank only adds HfO₂ to HfO₂, which should shift nothing, yet its vacuum step lies 0.26 ± 0.05 V from that of the stack with no layer, for an unknown cause. So the zero of these shifts is unsure by about that much, and those from the blank were mostly more negative than the measured ones. This layer's mean shift is negative from the blank and positive from the stack with no layer, so the calculation doesn't show which way it moves a threshold.", "threshold_shift_of_all_cells_V": {"mean": -0.128, "standard_error": 0.069, "cells": 127, "mean_from_the_stack_with_no_layer": 0.135}, "r2SCAN": {"vacuum_step_hafnia_less_silica_eV": -1.833, "slab_gap_eV": 3.525, "highest_filled_state_shares": {"O": 0.95, "Si": 0.02, "Hf": 0.02, "Ti": 0.01, "Lu": 0.01}, "lowest_empty_state_shares": {"O": 0.19, "Si": 0.01, "Hf": 0.01, "Ti": 0.78, "Lu": 0.01}, "threshold_shift_V": -0.062, "largest_force_left_eV_per_angstrom": 0.112, "dopants": {"Lu": {"effective_coordination_number": 5.59, "oxygen_bond_angstrom": 2.223, "share_of_its_oxygens_on_Si": 0.32, "share_of_its_oxygens_on_Hf": 0.63}, "Ti": {"effective_coordination_number": 3.96, "oxygen_bond_angstrom": 1.848, "share_of_its_oxygens_on_Si": 0.5, "share_of_its_oxygens_on_Hf": 0.31}}, "Si_O_Si_bridges": 42, "oxygens_on_one_Si": 12, "O_O_bonds": 0}, "structure_from_the_learned_potentials": {"cell_angstrom": [10.5, 10.5, 29.0], "elements": "O O O O Si Si O Si Si Si Si O O Si O O O O Si O O O Si O O O Si Si O Si Si Si Si O O O O Si O O O Si O Si O O O O Si O O O O O O Si Si O Si O O O O O Si O O O O Si O O Hf O O O O O O O O O O O O O O Hf O Hf O Hf O O Hf O O O O O Hf Hf O Hf O O O O O Hf O Hf Hf Hf O Hf O Hf O Hf O O O O O O Hf Hf Hf O Hf O O O Hf Hf Hf O O O O Hf Hf O Ti O Lu Ti Ti O O Lu O O Lu O O O O O O Lu O Ti O O", "tags": "1110011010111111010010010010010001010111011110111000001101001110101001011121111211222112221122121211212122222221122212121212111222121121211211121111111111111111111111", "positions_angstrom": [[1.786, 2.925, 10.331], [8.97, 3.313, 14.943], [7.805, 7.871, 18.28], [1.158, 9.436, 7.282], [10.282, 9.322, 8.088], [7.264, 6.275, 12.398], [0.642, 0.925, 11.702], [3.871, 9.848, 6.596], [1.222, 4.772, 12.831], [7.702, 5.45, 6.548], [3.731, 0.235, 9.431], [4.607, 7.317, 11.063], [2.171, 5.934, 13.489], [2.054, 7.55, 13.394], [2.518, 8.149, 14.826], [8.74, 2.705, 12.482], [6.388, 6.367, 6.349], [8.73, 0.983, 10.553], [8.786, 3.986, 8.941], [4.925, 8.612, 6.426], [10.274, 4.431, 9.334], [4.45, 1.598, 8.918], [5.206, 7.167, 7.11], [9.407, 9.553, 12.133], [5.641, 7.363, 8.674], [8.546, 9.056, 5.508], [5.18, 2.97, 15.654], [4.771, 2.083, 7.405], [7.656, 3.997, 5.814], [1.301, 4.378, 9.872], [1.164, 9.407, 5.67], [3.706, 4.853, 8.005], [9.131, 0.048, 5.912], [4.727, 5.067, 9.312], [3.899, 6.18, 7.069], [7.911, 3.476, 10.183], [9.299, 10.493, 7.541], [7.879, 2.207, 11.191], [4.954, 9.505, 12.939], [6.364, 7.015, 13.568], [9.624, 7.906, 7.628], [9.972, 0.024, 10.975], [8.051, 5.649, 16.124], [9.419, 8.225, 13.016], [4.517, 9.85, 10.52], [0.422, 7.996, 5.262], [2.248, 0.515, 9.914], [6.652, 5.961, 10.94], [5.406, 6.407, 9.975], [3.931, 3.467, 7.173], [6.352, 2.299, 7.272], [4.395, 0.877, 6.362], [0.125, 0.099, 5.205], [2.744, 9.601, 5.412], [1.531, 9.74, 16.539], [2.064, 1.544, 11.145], [9.46, 7.758, 5.992], [2.689, 8.404, 12.184], [7.792, 2.586, 6.619], [8.871, 6.288, 5.772], [6.345, 1.846, 11.552], [8.785, 8.383, 14.483], [7.567, 4.917, 13.281], [8.246, 1.367, 5.629], [4.209, 8.766, 11.685], [8.867, 2.793, 7.83], [1.327, 5.205, 11.264], [2.251, 5.004, 8.704], [7.91, 5.144, 8.153], [8.886, 3.951, 13.481], [3.472, 9.816, 8.184], [10.38, 9.582, 9.695], [2.313, 2.52, 17.879], [3.943, 2.579, 16.593], [1.367, 9.565, 23.792], [6.032, 7.114, 16.563], [5.378, 4.584, 15.374], [4.973, 2.375, 14.138], [5.459, 6.287, 19.404], [6.609, 6.066, 23.795], [3.009, 9.595, 20.184], [6.619, 2.43, 16.26], [1.681, 7.814, 21.976], [9.424, 9.569, 23.743], [9.421, 6.074, 23.75], [5.636, 2.512, 19.883], [3.12, 4.496, 18.089], [5.462, 0.817, 23.364], [4.211, 4.324, 21.782], [8.053, 6.07, 22.273], [4.926, 9.464, 16.072], [4.091, 7.73, 19.731], [4.211, 0.817, 21.777], [6.937, 4.319, 21.979], [7.115, 5.95, 18.167], [6.936, 0.818, 21.979], [2.988, 5.955, 20.174], [4.167, 6.077, 23.74], [8.231, 6.017, 20.06], [10.334, 0.894, 14.617], [5.465, 4.318, 23.367], [4.541, 0.725, 19.607], [6.935, 7.818, 21.982], [4.484, 4.291, 19.597], [1.684, 0.817, 21.975], [9.464, 0.818, 21.789], [9.423, 2.568, 23.744], [6.61, 9.568, 23.795], [1.682, 4.32, 21.97], [2.799, 9.566, 22.259], [4.168, 9.569, 23.732], [9.519, 0.766, 19.597], [1.602, 9.722, 18.621], [0.219, 0.816, 23.37], [9.463, 4.32, 21.79], [5.461, 7.818, 23.368], [0.821, 1.163, 18.721], [0.219, 4.317, 23.371], [8.509, 4.299, 18.128], [0.217, 7.815, 23.374], [0.216, 6.27, 19.647], [1.366, 6.063, 23.793], [0.231, 9.571, 20.088], [1.366, 2.57, 23.786], [1.141, 2.771, 16.152], [10.433, 8.443, 17.931], [7.049, 2.494, 18.328], [2.802, 6.068, 22.262], [8.051, 9.568, 22.271], [4.169, 2.569, 23.731], [9.655, 4.488, 19.759], [6.61, 2.568, 23.791], [7.62, 9.854, 16.2], [5.355, 9.204, 19.366], [8.054, 2.568, 22.27], [9.393, 8.016, 19.612], [2.8, 2.57, 22.257], [5.954, 4.25, 18.141], [8.546, 2.588, 20.114], [9.464, 7.815, 21.789], [0.644, 3.987, 18.471], [1.731, 5.951, 18.349], [6.403, 9.247, 17.582], [4.211, 7.816, 21.779], [3.12, 9.75, 15.654], [8.713, 1.383, 17.792], [8.298, 1.2, 15.414], [5.239, 1.161, 12.854], [6.523, 5.938, 15.241], [3.228, 0.568, 18.064], [8.622, 7.11, 12.145], [0.179, 8.131, 15.877], [6.117, 0.685, 18.259], [2.749, 0.628, 14.61], [6.522, 9.107, 14.47], [0.445, 7.822, 13.422], [0.684, 6.125, 16.572], [8.242, 9.708, 20.099], [6.822, 0.569, 13.85], [2.687, 7.785, 18.254], [3.425, 1.465, 12.016], [9.992, 4.329, 16.508], [10.154, 4.96, 13.298], [1.291, 1.825, 14.561], [1.547, 3.257, 13.291], [3.119, 2.567, 19.911]]}, "structure_after_r2SCAN": {"cell_angstrom": [10.5, 10.5, 29.0], "elements": "O O O O Si Si O Si Si Si Si O O Si O O O O Si O O O Si O O O Si Si O Si Si Si Si O O O O Si O O O Si O Si O O O O Si O O O O O O Si Si O Si O O O O O Si O O O O Si O O Hf O O O O O O O O O O O O O O Hf O Hf O Hf O O Hf O O O O O Hf Hf O Hf O O O O O Hf O Hf Hf Hf O Hf O Hf O Hf O O O O O O Hf Hf Hf O Hf O O O Hf Hf Hf O O O O Hf Hf O Ti O Lu Ti Ti O O Lu O O Lu O O O O O O Lu O Ti O O", "tags": "1110011010111111010010010010010001010111011110111000001101001110101001011121111211222112221122121211212122222221122212121212111222121121211211121111111111111111111111", "positions_angstrom": [[1.758, 2.962, 10.339], [8.703, 3.473, 14.933], [7.308, 8.175, 18.275], [1.158, 9.436, 7.282], [10.282, 9.322, 8.088], [7.219, 6.378, 12.317], [0.566, 0.967, 11.662], [3.871, 9.848, 6.596], [1.09, 4.86, 12.839], [7.702, 5.45, 6.548], [3.692, 0.254, 9.425], [4.507, 7.329, 11.054], [1.949, 6.06, 13.546], [1.913, 7.684, 13.45], [2.643, 8.319, 14.738], [8.633, 2.739, 12.49], [6.388, 6.367, 6.349], [8.664, 1.04, 10.505], [8.786, 3.986, 8.941], [4.925, 8.612, 6.426], [10.263, 4.449, 9.334], [4.45, 1.598, 8.918], [5.206, 7.167, 7.11], [9.307, 9.63, 12.075], [5.641, 7.363, 8.674], [8.546, 9.056, 5.508], [4.827, 3.147, 15.565], [4.771, 2.083, 7.405], [7.656, 3.997, 5.814], [1.287, 4.415, 9.878], [1.164, 9.407, 5.67], [3.706, 4.853, 8.005], [9.131, 0.048, 5.912], [4.707, 5.076, 9.318], [3.899, 6.18, 7.069], [7.877, 3.514, 10.178], [9.299, 10.493, 7.541], [7.799, 2.24, 11.174], [4.79, 9.527, 12.956], [6.264, 7.145, 13.411], [9.624, 7.906, 7.628], [9.902, 0.078, 10.923], [7.771, 5.869, 16.003], [9.296, 8.339, 12.985], [4.428, 9.86, 10.54], [0.422, 7.996, 5.262], [2.196, 0.56, 9.859], [6.64, 6.054, 10.863], [5.34, 6.441, 9.969], [3.931, 3.467, 7.173], [6.352, 2.299, 7.272], [4.395, 0.877, 6.362], [0.125, 0.099, 5.205], [2.744, 9.601, 5.412], [1.237, 9.821, 16.477], [1.997, 1.561, 11.112], [9.46, 7.758, 5.992], [2.526, 8.411, 12.134], [7.792, 2.586, 6.619], [8.871, 6.288, 5.772], [6.278, 1.867, 11.559], [8.48, 8.547, 14.355], [7.42, 4.998, 13.193], [8.246, 1.367, 5.629], [4.071, 8.772, 11.69], [8.867, 2.793, 7.83], [1.277, 5.25, 11.271], [2.251, 5.004, 8.704], [7.91, 5.144, 8.153], [8.725, 4.028, 13.436], [3.472, 9.816, 8.184], [10.354, 9.604, 9.69], [1.918, 2.861, 17.807], [3.569, 2.886, 16.527], [0.883, 9.945, 23.746], [5.712, 7.235, 16.259], [5.042, 4.725, 15.148], [4.704, 2.425, 14.102], [4.998, 6.666, 19.261], [6.125, 6.446, 23.749], [2.541, 9.967, 20.144], [6.258, 2.682, 16.248], [1.197, 8.194, 21.929], [8.94, 9.95, 23.696], [8.937, 6.454, 23.704], [5.185, 2.948, 19.874], [2.693, 4.843, 18.028], [4.978, 1.197, 23.317], [3.727, 4.704, 21.736], [7.569, 6.45, 22.227], [4.696, 9.754, 16.227], [3.666, 8.109, 19.682], [3.727, 1.197, 21.731], [6.453, 4.699, 21.933], [6.65, 6.292, 17.973], [6.452, 1.198, 21.933], [2.545, 6.323, 20.13], [3.683, 6.457, 23.694], [7.775, 6.374, 20.029], [10.038, 0.998, 14.707], [4.981, 4.698, 23.321], [4.071, 1.129, 19.599], [6.451, 8.199, 21.935], [4.043, 4.689, 19.54], [1.2, 1.197, 21.929], [8.98, 1.198, 21.743], [8.939, 2.948, 23.698], [6.126, 9.949, 23.749], [1.198, 4.701, 21.923], [2.315, 9.946, 22.213], [3.684, 9.949, 23.686], [9.103, 1.124, 19.559], [1.161, 10.077, 18.572], [-0.265, 1.196, 23.324], [8.979, 4.701, 21.744], [4.977, 8.198, 23.321], [0.383, 1.498, 18.627], [-0.265, 4.697, 23.324], [8.072, 4.662, 18.079], [-0.267, 8.195, 23.327], [-0.236, 6.664, 19.574], [0.882, 6.443, 23.747], [-0.214, 9.933, 20.078], [0.882, 2.95, 23.74], [0.766, 3.05, 16.114], [9.896, 8.926, 17.93], [6.635, 2.912, 18.33], [2.318, 6.448, 22.216], [7.567, 9.948, 22.225], [3.685, 2.949, 23.685], [9.195, 4.886, 19.717], [6.126, 2.948, 23.745], [7.463, 9.984, 16.252], [4.915, 9.602, 19.373], [7.57, 2.948, 22.223], [8.916, 8.364, 19.587], [2.316, 2.95, 22.211], [5.502, 4.607, 18.051], [8.099, 2.962, 20.067], [8.98, 8.195, 21.743], [0.215, 4.354, 18.444], [1.305, 6.303, 18.307], [6.132, 9.788, 17.7], [3.727, 8.197, 21.733], [2.873, 9.898, 15.675], [8.264, 1.694, 17.778], [7.977, 1.411, 15.461], [5.112, 1.207, 12.845], [6.259, 6.018, 15.026], [2.793, 0.921, 18.038], [8.626, 7.143, 12.122], [-0.43, 8.515, 15.919], [5.678, 1.132, 18.309], [2.44, 0.795, 14.664], [6.262, 9.139, 14.573], [0.309, 8.056, 13.582], [0.219, 6.523, 16.573], [7.757, 10.093, 19.998], [6.58, 0.633, 13.938], [2.248, 8.131, 18.247], [3.332, 1.457, 12.002], [9.615, 4.651, 16.47], [10.003, 5.02, 13.263], [0.988, 1.973, 14.604], [1.394, 3.34, 13.303], [2.667, 2.928, 19.87]]}, "run_times": ["melt and quench of 2 cells with the learned potential PET-MAD, 64 runs (166 atoms): 2,174 to 5,168 s each on 4 vCPUs (AMD EPYC, Intel Xeon).", "r²SCAN relaxation, 128 runs (166 atoms): 127 to 1,199 s each on 16 vCPUs (AMD EPYC, Intel Xeon).", "HSE06 single point, 3 runs (166 atoms): 508 to 997 s each on 16 vCPUs (AMD EPYC, Intel Xeon)."]}